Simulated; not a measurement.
{"formula": "NaCaIrH6", "space_group": "F-43m", "property": "second-order optical susceptibility", "method": {"name": "r²SCAN perturbation theory to third order, for the electrons at low frequency with the ions held", "program": "The DFT code, with our own scripts for the figures over directions", "known_error": "In our tests on 17 crystals with gaps over 1.5 eV in r²SCAN, a main entry was typically 15% from the one measured with infrared light and at worst 3 times it, in NaNO₂, and small entries were far rougher."}, "notes": ["The response has local fields but no excitons, and keeps r²SCAN's own gap, which is about 4.4 eV on its k-mesh, though a mesh can miss the band edges.", "d is half of χ⁽²⁾, in Voigt's notation with x, y and z along a, b and c. Symmetry, and Kleinman's at low frequency, gives the entries that aren't listed, and all change sign in the inverted crystal.", "A powder's d is Kurtz and Perry's root mean square over orientations, which ignores phase matching. The largest d is a size, without its sign.", "Miller's ratio is the powder's d over the cube of the mean linear susceptibility.", "A direction in square brackets is a lattice vector's.", "The values leave out spin–orbit coupling.", "The remaining notes are on the crystal's structure and ground state.", "The gap in r²SCAN is typically 20 to 30% too narrow, by our tests.", "With spin–orbit coupling a gap in r²SCAN is usually too narrow, so it needn't be nearer the real one than the gap without."], "structure": {"cell": {"a": 7.175}, "sites": [["Na", "4a", 0, 0, 0], ["Ca", "4b", 0.5, 0.5, 0.5], ["Ir", "4c", 0.25, 0.25, 0.25], ["H", "24g", 0.0177, 0.25, 0.25]], "relaxed_in": "r²SCAN", "starting_structure": "a calculated one from the Materials Project"}, "values": {"powder_d_pm_per_V": 3.84, "largest_d_with_pump_and_harmonic_polarised_alike_pm_per_V": 5.25, "light_polarised_for_that_d": "along [111]", "d_pm_per_V": {"d14": -4.55}, "refractive_index": 1.913, "miller_ratio_pm_per_V": 0.204}, "ground_state": {"method": "r²SCAN", "program": "dft", "energy_above_hull_meV_per_atom": 0, "magnetic_order": "none"}, "run_times": {"this_property": ["r²SCAN DFPT Raman tensors and χ⁽²⁾ with their ground state (9 atoms, 3×3×3 k-mesh, 5×5×5 k-mesh for the density and further k-points of its own for the field's response): 14 s on 16 vCPUs (AMD EPYC)."]}}